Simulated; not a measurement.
{"formula": "ZnInF5", "space_group": "C2/c", "property": "relaxed structure and formation energy", "method": {"name": "r²SCAN", "program": "dft", "known_error": "On oxides and halides in our tests, it missed measured formation enthalpies by 0.07 eV per atom and volumes by 1% on average. Its competing phases and elements may have used any of our builds. Put on one zero, their energies agreed within 0.13 meV per atom in nine of ten, but about one magnetic run in fifty ended in another state."}, "notes": ["A learned potential took the relaxation's first steps, and DFT finished it. No distortion of lower symmetry was looked for, except any that an order of spins or orbitals brings, so the crystal may be unstable against one.", "The hull is built from a list of measured and predicted phases of these elements, in the same method. Most of those were relaxed by a learned potential and then loosely by DFT, which in a few left the potential's cell as it was.", "A label such as F1 counts that element's sites, in the structure's order.", "The formation energy is relative to hcp Zn, tetragonal In and F₂ molecules.", "Our list of phases has no other structure of this formula, so none was compared.", "The gap of a halide in r²SCAN is typically 25 to 35% too narrow, by our tests."], "values": {"formation_energy_eV_per_atom": -2.68, "energy_above_hull_meV_per_atom": 33, "cohesive_energy_eV_per_atom": 3.86, "band_gap_eV": 3.83, "gap_is_direct": false, "least_direct_gap_eV": 4.05, "density_g_per_cm3": 4.84, "volume_Å3_per_atom": 13.48, "magnetic_order": "none", "dimensions_of_bonding": 3, "is_polar": false, "nearest_neighbours_Å": {"Zn–F": 1.98, "In–F": 2.02}, "neighbours": {"Zn": "6 F (4 at 1.98 and 2 at 2.08 Å) [ZnF₆ octahedron, angles 77 to 103°]", "In": "7 F at 2.02 to 2.34 Å [distorted InF₇ pentagonal bipyramid]", "F1": "2 Zn at 1.98 Å and 1 In at 2.16 Å", "F2": "1 Zn at 2.08 Å and 2 In at 2.14 and 2.34 Å", "F3": "1 Zn at 1.98 Å and 1 In at 2.02 Å (Zn–F–In 172°)"}, "shortest_distances_of_other_pairs_Å": {"Zn–In": 3.44, "Zn–Zn": 3.65, "In–In": 3.71}, "lowest_mixture_of_other_formulas": [{"formula": "InF3", "space_group": "R-3c", "share_of_atoms": 0.571, "formation_energy_eV_per_atom": -2.804, "structure_is_from": "the Materials Project"}, {"formula": "ZnF2", "space_group": "P4_2/mnm", "share_of_atoms": 0.429, "formation_energy_eV_per_atom": -2.591, "structure_is_from": "the Materials Project"}], "energy_above_that_mixture_meV_per_atom": 33}, "structure": {"cell": {"a": 8.703, "b": 6.498, "c": 7.307, "beta": 114.04}, "sites": [["Zn", "4a", 0, 0, 0], ["In", "4e", 0, 0.4495, 0.25], ["F", "4e", 0, 0.1174, 0.25], ["F", "8f", 0.0166, 0.3145, 0.9617], ["F", "8f", 0.2463, 0.043, 0.6337]], "relaxed_in": "r²SCAN", "before_relaxation": {"source": "a calculated one from the Alexandria database", "space_group": "C2/c", "cell": {"a": 8.832, "b": 6.606, "c": 7.447, "beta": 114}, "sites": [["Zn", "4a", 0, 0, 0], ["In", "4e", 0, 0.4514, 0.25], ["F", "4e", 0, 0.1185, 0.25], ["F", "8f", 0.0167, 0.3146, 0.962], ["F", "8f", 0.247, 0.0432, 0.6347]]}}, "notes_on_the_results": {"notes": ["Through its 6 F, Zn shares edges with 2 In, and corners with 2 Zn (Zn–F–Zn 135°) and 4 In. Through its 7 F, In shares edges with 2 Zn and 2 In, and corners with 4 Zn.", "No moments survive from a start with parallel spins.", "The band gap is indirect, from the zone-boundary point k = (0.5, 0.5, 0) to Γ. The least direct gap lies at Γ. Here k is in the reciprocal axes of the conventional cell."]}, "run_times": {"relaxation_and_ground_state": ["The learned potential PET-MAD, first guess at the structure, which DFT may not use (14 atoms): 14 s on 4 vCPUs (AMD EPYC).", "r²SCAN single point (14 atoms, 60 k-points, spin-polarised): 15 s on 4 vCPUs (AMD EPYC).", "r²SCAN single point (14 atoms, 245 k-points): 8 s on 16 vCPUs (AMD EPYC).", "r²SCAN relaxation (14 atoms, 60 k-points, 5 steps): 7 s on 16 vCPUs (AMD EPYC).", "r²SCAN single point with band energies (14 atoms, 60 k-points, bands at 121 k-points): 10 s on 16 vCPUs (AMD EPYC).", "r²SCAN single point with band energies, 2 runs (14 atoms, 60 k-points): 10 s (bands at 17 k-points) and 14 s (bands at 40 k-points) on 4 vCPUs (AMD EPYC).", "Together these used 10 vCPU-minutes."]}}